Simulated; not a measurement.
{"formula": "Sc2Co17C2", "space_group": "C2/m", "property": "relaxed structure and formation energy", "method": {"name": "r²SCAN", "program": "dft", "known_error": "On magnetic metals in our tests, it missed measured formation enthalpies by 0.08 eV per atom and volumes by 2% on average. Its competing phases and elements may have used any of our builds. Put on one zero, their energies agreed within 0.13 meV per atom in nine of ten, but about one magnetic run in fifty ended in another state."}, "notes": ["A learned potential took the relaxation's first steps, and DFT finished it. No distortion of lower symmetry was looked for, except any that an order of spins or orbitals brings, so the crystal may be unstable against one.", "The hull is built from a list of measured and predicted phases of these elements, in the same method. Most of those were relaxed by a learned potential and then loosely by DFT, which in a few left the potential's cell as it was.", "In our tests the cohesive energies of 22 transition metals missed by 0.4 eV per atom on average, and a compound carries its elements' errors in proportion.", "The states at the Fermi level are averaged over about 0.1 eV.", "A label such as Co1 counts that element's sites, in the structure's order.", "The formation energy is relative to hcp Sc (ferromagnetic in r²SCAN, unlike the real metal; the moments lower that metal by about 40 meV per Sc atom), ferromagnetic fcc Co (lower in r²SCAN than its usual form) and graphite.", "Our list of phases has no other structure of this formula, so none was compared.", "r²SCAN puts the magnetic metals Cr, Fe and Co too low in energy beside many of their compounds, so one that has been made can seem unstable, most of all where that element is among its competing phases. In our tests, the formation energies of CoSb, Co₂P, Zr₂Co, HfCo₂, FeGe, FeSi and Cr₃Si lay about 0.1 to 0.2 eV per atom above measured ones, but those of Pt's alloys with Cr or Fe (CrPt₃, FePt, FePt₃ and Fe₃Pt) lay about as far below.", "r²SCAN can give a metal moments that are too large, or that the real one lacks, and can choose the wrong order."], "values": {"formation_energy_eV_per_atom": -0.016, "energy_above_hull_meV_per_atom": 106, "cohesive_energy_eV_per_atom": 4.95, "band_gap_eV": 0.0, "states_at_fermi_level_per_eV_per_atom": 0.86, "unenhanced_sommerfeld_coefficient_mJ_per_K2_per_mol_of_atoms": 2.04, "density_g_per_cm3": 7.67, "volume_Å3_per_atom": 11.5, "magnetic_order": "ferromagnetic", "kind_of_order_is_decided_in_this_method": true, "net_moment_μB_per_formula_unit": 28.69, "dimensions_of_bonding": 3, "is_polar": false, "nearest_neighbours_Å": {"Co–C": 1.86, "Co–Co": 2.35, "Sc–C": 2.35}, "neighbours": {"Sc": "2 C at 2.35 Å (120° apart) and 19 Co at 2.90 to 3.24 Å", "Co1": "10 Co (8 at 2.39 and 2 at 2.60 Å) and 2 Sc at 3.19 Å", "Co2": "10 Co at 2.35 to 2.51 Å and 2 Sc at 3.24 Å", "Co3": "10 Co at 2.40 to 2.79 Å and 2 Sc at 2.90 Å", "Co4": "13 Co at 2.35 to 2.79 Å and 1 Sc at 3.02 Å", "Co5": "9 Co at 2.35 to 2.56 Å and 3 Sc (1 at 3.02, 1 at 3.14 and 1 at 3.24 Å)", "Co6": "1 C at 1.86 Å, 9 Co at 2.39 to 2.65 Å and 3 Sc (1 at 2.95, 1 at 3.05 and 1 at 3.17 Å)", "Co7": "1 C at 1.86 Å, 10 Co at 2.37 to 2.65 Å and 2 Sc at 2.94 and 3.06 Å", "C": "4 Co at 1.86 Å and 2 Sc at 2.35 Å [CCo₄Sc₂ octahedron]"}, "shortest_distances_of_other_pairs_Å": {"Sc–Sc": 3.84}, "lowest_mixture_of_other_formulas": [{"formula": "Co", "share_of_atoms": 0.738}, {"formula": "Sc3CoC4", "space_group": "Immm", "share_of_atoms": 0.191, "formation_energy_eV_per_atom": -0.535, "structure_is_from": "the Materials Project"}, {"formula": "ScCo2", "space_group": "Fd-3m", "share_of_atoms": 0.071, "formation_energy_eV_per_atom": -0.275, "structure_is_from": "the Materials Project"}], "energy_above_that_mixture_meV_per_atom": 106}, "structure": {"cell": {"a": 9.409, "b": 8.156, "c": 6.384, "beta": 99.78}, "sites": [["Sc", "4i", 0.3407, 0, 0.1518], ["Co", "2a", 0, 0, 0], ["Co", "4f", 0.25, 0.25, 0.5], ["Co", "4h", 0, 0.3108, 0.5], ["Co", "4i", 0.0975, 0, 0.4064], ["Co", "4i", 0.3447, 0, 0.6452], ["Co", "8j", 0.0999, 0.2501, 0.1554], ["Co", "8j", 0.1349, 0.1451, 0.7739], ["C", "4e", 0.25, 0.25, 0]], "relaxed_in": "r²SCAN", "before_relaxation": {"source": "a guess, made by putting other elements into a known structure and scaling its cell", "space_group": "C2/m", "cell": {"a": 9.345, "b": 8.302, "c": 6.275, "beta": 98.48}, "sites": [["Sc", "4i", 0.3452, 0, 0.1622], ["Co", "2a", 0, 0, 0], ["Co", "4f", 0.25, 0.25, 0.5], ["Co", "4h", 0, 0.2887, 0.5], ["Co", "4i", 0.096, 0, 0.404], ["Co", "4i", 0.3437, 0, 0.6483], ["Co", "8j", 0.0975, 0.2462, 0.1579], ["Co", "8j", 0.1429, 0.1424, 0.7852], ["C", "4e", 0.25, 0.25, 0]]}}, "run_times": {"relaxation_and_ground_state": ["The learned potential PET-OMat, first guess at the structure, which DFT may not use (21 atoms): 10 s on 4 vCPUs (AMD EPYC).", "r²SCAN single point (21 atoms, 45 k-points, spin-polarised): 70 s on 4 vCPUs (Intel Xeon).", "r²SCAN single point, 39 runs: from 13 s (21 atoms, 147 k-points, light settings) to 1.7 min (42 atoms, 72 k-points, spin-polarised, light settings) on 16 vCPUs (Intel Xeon), summing to 30 min.", "r²SCAN relaxation, 3 runs (21 atoms, 180 k-points, spin-polarised): from 41 s (2 steps) to 2.1 min (8 steps) on 16 vCPUs (Intel Xeon), summing to 4.3 min.", "r²SCAN single point with band energies, 2 runs (21 atoms, 384 k-points, bands at 133 k-points, spin-polarised): 3.5 to 3.6 min each on 16 vCPUs (Intel Xeon).", "Together these used 11 vCPU-hours."]}}